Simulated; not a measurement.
{"material": "amorphous SiO₂/largely crystalline HfO₂ with an oxide layer of 50% Hg and 50% Sc", "family": "dipole layers between amorphous silica and largely crystalline hafnia", "design": {"dopant": "Sc", "codopant": "Hg", "share": 50}, "added_cations_1e14_per_cm2": {"Hg": 3.63, "Sc": 3.63}, "method": "Learned potentials made this structure. NEP89 quenched the two films, and PET-MAD relaxed them, and then, with every mass set to 25 u, melted the middle of the stack at 5000 K, held it at 3200 K for 4.5 ps, cooled it to 1400 K in 9 ps and then to 100 K, and relaxed it. r²SCAN at 500 eV (PAW, Γ point, dipole correction) then relaxed it for up to 12 steps, towards 0.12 eV/Å. Atoms tagged 0 stayed where the potentials put them, and those tagged 2 moved as one body. The undoped stacks' and crystalline oxides' values were calculated beforehand in the DFT code, with the same PAW files. A threshold shift is the vacuum step of a blank, which is the same stack with a layer of HfO₂, less this stack's.", "check_against_measurements": "This method missed its check: for six elements, differences between mean shifts were 0.32 V off, where 0.25 was allowed and predicting no change gives 0.44. That supports a large change's direction, and not its size. The other quantities are unchecked. No measured shift was compared for Hg. Measured with Sc alone, in other stacks: −0.05 V for a whole film of its oxide, with fixed charge taken out (Adachi et al., ECS Transactions 11(4), 157, 2007).", "limits": "There is no silicon channel, gate metal or fixed charge, and the layer was put at the interface by hand. The potentials have no explicit long-range electrostatics. PET-MAD's energies favour large dipoles more than r²SCAN's do, so it probably exaggerates differences between layers. The slab's free faces can set its gap. The melt's height is fixed by an assumed volume for each oxide, which the added thickness mostly repeats.", "note": "This is one small glass. Its step scatters from glass to glass by 0.6 to 1.2 V, depending on the layer, so only the mean of many is a prediction. A state's shares are as the DFT code divides it among the atoms, and another division would give other shares.", "zero_of_the_shifts": "The blank only adds HfO₂ to HfO₂, which should shift nothing, yet its vacuum step lies 0.26 ± 0.05 V from that of the stack with no layer, for an unknown cause. So the zero of these shifts is unsure by about that much, and those from the blank were mostly more negative than the measured ones.", "r2SCAN": {"vacuum_step_hafnia_less_silica_eV": -2.22, "slab_gap_eV": 2.266, "highest_filled_state_shares": {"Si": 0.03, "O": 0.95, "Hf": 0.0, "Hg": 0.01, "Sc": 0.02}, "lowest_empty_state_shares": {"Si": 0.02, "O": 0.48, "Hf": 0.03, "Hg": 0.46, "Sc": 0.01}, "threshold_shift_V": 0.078, "largest_force_left_eV_per_angstrom": 0.139, "dopants": {"Hg": {"effective_coordination_number": 2.53, "oxygen_bond_angstrom": 2.089, "share_of_its_oxygens_on_Si": 0.7, "share_of_its_oxygens_on_Hf": 0.4}, "Sc": {"effective_coordination_number": 4.77, "oxygen_bond_angstrom": 2.09, "share_of_its_oxygens_on_Si": 0.83, "share_of_its_oxygens_on_Hf": 0.28}}, "Si_O_Si_bridges": 38, "oxygens_on_one_Si": 20, "O_O_bonds": 0}, "structure_from_the_learned_potentials": {"cell_angstrom": [10.5, 10.5, 29.0], "elements": "Si Si O O O Si O Si Si O O Si O O Si O O O O O O Si O O Si Si Si Si O O O Si O O O O Si O Si O O O O O Si O O O Si O O Si O Si O O Si O O O Si O Si O O O O O Si O Si O Hf O Hf O O O O O O O O O Hf Hf Hf Hf O O O O O O O Hf Hf Hf O O O O O Hf Hf O O O O Hf O Hf O O O Hf O Hf Hf O Hf O O Hf O O O O Hf Hf Hf O Hf O O O O O Hf O Hf O O O O Hg Hg O Hg Sc Hg Sc O O O Sc O O O O Sc O", "tags": "110100111011100001001011010000100110001000000011011111000101111100111011111111111121212121222112112221222221222212122122121212212121112121111222111111111111111111", "positions_angstrom": [[9.408, 5.04, 15.025], [5.697, 7.494, 9.61], [6.332, 1.3, 5.318], [6.729, 3.909, 11.208], [5.314, 8.679, 8.526], [4.929, 1.329, 6.172], [5.177, 1.817, 11.904], [8.146, 4.476, 10.643], [8.799, 8.96, 14.632], [9.841, 3.925, 7.046], [9.42, 3.653, 11.178], [2.676, 1.246, 16.05], [0.637, 6.118, 12.025], [1.359, 10.039, 5.565], [8.41, 9.022, 7.512], [3.289, 8.158, 5.745], [5.456, 6.79, 6.542], [8.856, 9.007, 11.667], [3.045, 9.826, 7.758], [9.927, 9.384, 7.084], [4.486, 6.587, 10.134], [8.284, 3.799, 7.507], [7.605, 2.056, 12.899], [0.71, 7.942, 17.986], [10.483, 0.13, 6.21], [10.454, 2.277, 15.151], [7.74, 1.018, 6.093], [6.879, 6.454, 7.236], [4.402, 2.863, 6.252], [0.426, 1.409, 7.08], [10.276, 1.245, 11.189], [3.821, 6.833, 6.524], [3.861, 0.31, 5.482], [8.376, 5.991, 11.136], [2.824, 5.009, 12.913], [8.003, 7.577, 6.908], [0.567, 2.962, 7.472], [3.082, 6.84, 8.003], [0.15, 2.725, 10.682], [7.867, 2.301, 7.079], [8.279, 9.181, 9.104], [9.19, 0.723, 5.339], [6.716, 6.516, 8.855], [3.444, 5.372, 5.898], [4.472, 10.071, 8.531], [1.948, 3.514, 6.897], [10.084, 6.375, 14.436], [4.445, 10.467, 10.13], [2.856, 9.693, 6.128], [4.234, 10.29, 18.099], [7.954, 4.908, 14.298], [3.426, 5.786, 9.2], [6.48, 8.152, 10.837], [6.358, 4.956, 14.587], [8.104, 3.951, 9.099], [0.556, 2.949, 9.09], [3.469, 4.04, 6.848], [9.557, 1.203, 14.367], [7.447, 10.14, 6.874], [9.702, 2.194, 16.601], [6.35, 2.87, 12.379], [1.373, 3.392, 11.547], [1.72, 4.981, 11.676], [7.952, 7.713, 14.063], [3.98, 4.497, 8.353], [5.157, 0.792, 7.706], [2.263, 5.372, 10.185], [3.973, 1.842, 15.315], [5.365, 0.237, 11.493], [7.414, 4.981, 6.811], [7.699, 9.206, 10.599], [6.989, 0.144, 10.986], [7.854, 6.644, 19.554], [7.766, 7.899, 18.055], [7.635, 1.239, 19.543], [5.626, 6.414, 14.391], [0.64, 10.434, 18.01], [6.039, 4.436, 16.092], [5.903, 7.613, 19.866], [6.017, 0.018, 19.756], [9.65, 5.518, 19.381], [9.307, 2.665, 19.978], [2.45, 9.617, 23.673], [4.572, 5.032, 18.623], [2.448, 2.933, 22.148], [2.699, 3.821, 18.143], [5.947, 8.182, 22.153], [9.464, 9.243, 18.245], [4.198, 6.779, 21.667], [7.624, 10.428, 17.767], [9.449, 9.613, 23.678], [7.698, 9.301, 21.86], [2.447, 1.557, 23.62], [9.473, 7.997, 20.025], [5.996, 2.633, 20.018], [4.2, 0.268, 23.245], [4.263, 1.237, 19.564], [9.24, 3.83, 18.188], [2.448, 6.807, 23.623], [0.698, 9.3, 21.857], [0.701, 6.78, 21.666], [7.366, 4.894, 18.822], [0.698, 4.051, 21.855], [5.948, 2.934, 22.148], [7.699, 0.266, 23.246], [2.446, 4.366, 23.674], [7.697, 6.781, 21.667], [2.575, 2.678, 20.037], [4.197, 1.53, 21.664], [7.699, 5.517, 23.246], [0.701, 1.529, 21.662], [9.448, 2.933, 22.147], [9.395, 0.19, 19.677], [5.95, 4.362, 23.677], [3.987, 7.8, 17.922], [4.198, 5.517, 23.248], [7.7, 1.529, 21.663], [5.922, 9.087, 18.034], [0.699, 5.516, 23.245], [9.449, 6.804, 23.62], [0.779, 1.495, 19.392], [4.199, 4.051, 21.859], [2.441, 8.017, 20.02], [9.448, 8.183, 22.152], [2.407, 0.19, 19.804], [4.202, 9.303, 21.856], [9.448, 1.553, 23.616], [2.253, 5.502, 19.364], [2.45, 8.183, 22.15], [2.396, 9.37, 18.276], [0.699, 0.268, 23.244], [1.448, 1.67, 15.027], [4.02, 6.652, 19.561], [10.165, 8.999, 13.685], [5.948, 9.611, 23.682], [2.651, 10.06, 16.134], [9.449, 4.364, 23.675], [7.582, 2.449, 17.801], [5.979, 3.742, 17.949], [0.679, 3.41, 18.46], [0.705, 6.716, 19.556], [5.95, 1.551, 23.615], [7.699, 4.051, 21.858], [5.946, 6.802, 23.622], [5.727, 3.83, 13.57], [1.274, 9.353, 14.834], [1.778, 6.44, 14.456], [9.261, 5.036, 16.613], [4.027, 6.512, 15.988], [6.051, 8.575, 14.167], [3.36, 3.356, 14.048], [8.177, 0.871, 16.01], [5.139, 9.728, 12.726], [7.649, 10.128, 14.358], [5.758, 8.871, 16.081], [8.896, 0.649, 12.488], [10.389, 3.787, 14.586], [4.408, 2.55, 18.028], [2.211, 1.818, 17.484], [9.293, 9.392, 16.127], [9.405, 7.036, 12.449], [2.688, 4.759, 16.392]]}, "structure_after_r2SCAN": {"cell_angstrom": [10.5, 10.5, 29.0], "elements": "Si Si O O O Si O Si Si O O Si O O Si O O O O O O Si O O Si Si Si Si O O O Si O O O O Si O Si O O O O O Si O O O Si O O Si O Si O O Si O O O Si O Si O O O O O Si O Si O Hf O Hf O O O O O O O O O Hf Hf Hf Hf O O O O O O O Hf Hf Hf O O O O O Hf Hf O O O O Hf O Hf O O O Hf O Hf Hf O Hf O O Hf O O O O Hf Hf Hf O Hf O O O O O Hf O Hf O O O O Hg Hg O Hg Sc Hg Sc O O O Sc O O O O Sc O", "tags": "110100111011100001001011010000100110001000000011011111000101111100111011111111111121212121222112112221222221222212122122121212212121112121111222111111111111111111", "positions_angstrom": [[9.358, 4.999, 14.813], [5.696, 7.495, 9.606], [6.332, 1.3, 5.318], [6.762, 3.936, 11.196], [5.314, 8.679, 8.526], [4.929, 1.329, 6.172], [5.172, 1.878, 11.836], [8.168, 4.508, 10.615], [8.925, 8.945, 14.497], [9.841, 3.925, 7.046], [9.427, 3.68, 11.185], [2.798, 1.281, 15.858], [0.602, 6.139, 11.88], [1.359, 10.039, 5.565], [8.41, 9.022, 7.512], [3.289, 8.158, 5.745], [5.456, 6.79, 6.542], [8.829, 9.074, 11.647], [3.045, 9.826, 7.758], [9.927, 9.384, 7.084], [4.492, 6.588, 10.141], [8.284, 3.799, 7.507], [7.563, 2.068, 12.953], [0.87, 7.967, 17.78], [10.483, 0.13, 6.21], [10.521, 2.244, 14.985], [7.74, 1.018, 6.093], [6.879, 6.454, 7.236], [4.402, 2.863, 6.252], [0.426, 1.409, 7.08], [10.282, 1.276, 11.152], [3.821, 6.833, 6.524], [3.861, 0.31, 5.482], [8.37, 6.038, 11.056], [2.766, 5.092, 12.918], [8.003, 7.577, 6.908], [0.567, 2.962, 7.472], [3.082, 6.84, 8.003], [0.166, 2.763, 10.67], [7.867, 2.301, 7.079], [8.279, 9.181, 9.104], [9.19, 0.723, 5.339], [6.716, 6.516, 8.855], [3.444, 5.372, 5.898], [4.472, 10.071, 8.531], [1.948, 3.514, 6.897], [10.212, 6.312, 14.362], [4.423, 10.484, 10.122], [2.856, 9.693, 6.128], [4.394, 10.281, 17.949], [7.965, 4.964, 14.009], [3.439, 5.79, 9.19], [6.464, 8.179, 10.844], [6.388, 5.023, 14.407], [8.104, 3.951, 9.099], [0.556, 2.949, 9.09], [3.469, 4.04, 6.848], [9.666, 1.142, 14.215], [7.447, 10.14, 6.874], [9.812, 2.166, 16.45], [6.357, 2.895, 12.34], [1.379, 3.418, 11.557], [1.72, 5.024, 11.65], [8.075, 7.681, 13.998], [3.98, 4.497, 8.353], [5.157, 0.792, 7.706], [2.277, 5.356, 10.16], [4.056, 1.853, 15.059], [5.364, 0.301, 11.435], [7.414, 4.981, 6.811], [7.67, 9.233, 10.572], [6.983, 0.195, 10.925], [8.017, 6.676, 19.373], [7.937, 7.92, 17.872], [7.781, 1.29, 19.371], [5.665, 6.48, 14.162], [0.789, 10.469, 17.814], [6.159, 4.627, 15.963], [6.036, 7.666, 19.633], [6.177, 0.056, 19.605], [9.818, 5.59, 19.083], [9.46, 2.712, 19.781], [2.604, 9.663, 23.485], [4.707, 5.047, 18.486], [2.601, 2.979, 21.959], [2.87, 3.829, 18.039], [6.101, 8.228, 21.965], [9.626, 9.271, 18.068], [4.352, 6.824, 21.479], [7.76, 10.457, 17.617], [9.603, 9.659, 23.49], [7.851, 9.346, 21.672], [2.601, 1.603, 23.432], [9.634, 8.037, 19.837], [6.145, 2.676, 19.826], [4.354, 0.313, 23.057], [4.424, 1.259, 19.382], [9.381, 3.85, 18.015], [2.602, 6.853, 23.435], [0.852, 9.346, 21.669], [0.855, 6.825, 21.478], [7.511, 4.905, 18.724], [0.852, 4.096, 21.667], [6.102, 2.98, 21.96], [7.853, 0.312, 23.058], [2.599, 4.411, 23.486], [7.85, 6.826, 21.479], [2.735, 2.737, 19.831], [4.351, 1.575, 21.476], [7.852, 5.563, 23.058], [0.854, 1.574, 21.474], [9.602, 2.978, 21.959], [9.552, 0.24, 19.479], [6.103, 4.407, 23.488], [4.031, 7.776, 17.704], [4.351, 5.563, 23.06], [7.853, 1.574, 21.475], [6.129, 9.143, 17.906], [0.853, 5.562, 23.057], [9.602, 6.85, 23.432], [0.912, 1.516, 19.195], [4.352, 4.097, 21.671], [2.596, 8.069, 19.828], [9.602, 8.228, 21.963], [2.544, 0.248, 19.613], [4.355, 9.349, 21.668], [9.602, 1.598, 23.428], [2.393, 5.532, 19.202], [2.603, 8.229, 21.962], [2.536, 9.42, 18.094], [0.853, 0.313, 23.055], [1.534, 1.72, 14.886], [4.152, 6.68, 19.393], [10.297, 8.92, 13.574], [6.101, 9.657, 23.494], [2.763, 10.093, 15.942], [9.603, 4.409, 23.486], [7.696, 2.478, 17.612], [6.138, 3.796, 17.79], [0.834, 3.459, 18.222], [0.863, 6.769, 19.378], [6.103, 1.597, 23.427], [7.853, 4.097, 21.669], [6.099, 6.848, 23.434], [5.706, 3.869, 13.5], [1.352, 9.444, 14.672], [1.528, 5.739, 15.105], [9.171, 4.976, 16.39], [4.489, 6.722, 15.913], [6.19, 8.644, 13.99], [3.371, 3.352, 13.795], [8.274, 0.871, 15.841], [5.188, 9.814, 12.694], [7.773, 10.104, 14.2], [5.926, 8.884, 15.946], [8.858, 0.694, 12.362], [10.347, 3.741, 14.396], [4.581, 2.578, 17.834], [2.388, 1.841, 17.312], [9.414, 9.423, 15.976], [9.47, 7.073, 12.3], [2.931, 4.927, 16.288]]}, "run_times": ["melt and quench of 2 cells with the learned potential PET-MAD, 64 runs (162 atoms): 2,800 to 8,957 s each on 4 vCPUs (AMD EPYC, Intel Xeon).", "r²SCAN relaxation, 122 runs (162 atoms): 133 to 1,452 s each on 16 vCPUs (AMD EPYC, Intel Xeon).", "HSE06 single point, 2 runs (162 atoms): 422 to 810 s each on 16 vCPUs (AMD EPYC, Intel Xeon)."]}